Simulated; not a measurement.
{"formula": "Sr2FeO3S", "space_group": "P4/nmm", "property": "Bader charges", "method": {"name": "r²SCAN, with Bader's analysis of the density", "program": "our DFT code", "known_error": "In our tests on over 100 crystals, our DFT code's and VASP's mean charges of an element differed by 0.01 e in the median, and by about 0.3 e at most, in perchlorates, where our DFT code's match a calculation with all the electrons."}, "notes": ["Sites are numbered by element in the order of the structure's list, and are given only where an element's atoms differ by 0.05 e or more.", "A Bader charge is not an oxidation state: in a salt it's usually smaller, and in an alloy it also counts how the atoms share the space.", "Our own script averages the atoms' charges, and gives any maximum of the density on a bond between two like atoms of a non-metal or metalloid to those atoms.", "Electrons between the atoms, as in an electride, count as an atom's unless the density has a maximum there.", "The remaining notes are on the crystal's structure and ground state.", "Without a U, r²SCAN can turn an insulating oxide or halide with moments into a metal.", "r²SCAN can give a metal moments that are too large, or that the real one lacks, and can choose the wrong order."], "caution": "The crystal's structure or ground state is in some doubt; see the notes after the results.", "values": {"mean_charges_e": {"Sr": 1.57, "Fe": 1.77, "O": -1.26, "S": -1.14}, "charges_of_unlike_sites_e": {"Sr1": 1.6, "Sr2": 1.54}, "mean_basin_volumes_Å3": {"Sr": 16.2, "Fe": 7.5, "O": 13.3, "S": 26.8}}, "structure": {"origin_choice": 2, "cell": {"a": 3.969, "c": 13.521}, "sites": [["Sr", "2c", 0.25, 0.25, 0.0998], ["Sr", "2c", 0.25, 0.25, 0.3601], ["Fe", "2c", 0.25, 0.25, 0.7776], ["O", "2c", 0.25, 0.25, 0.917], ["O", "4f", 0.75, 0.25, 0.2256], ["S", "2c", 0.25, 0.25, 0.5969]], "relaxed_in": "r²SCAN", "starting_structure": "a calculated one from the Alexandria database"}, "ground_state": {"method": "r²SCAN", "program": "our DFT code", "energy_above_hull_meV_per_atom": 155, "magnetic_order": "ferromagnetic", "kind_of_order_is_decided_in_this_method": false}, "notes_on_the_results": {"notes": ["The remaining notes are on the crystal's structure and ground state.", "The magnetic order is undecided, since the lowest states are too close to rank with confidence."]}, "run_times": {"this_property": ["Our DFT code, r²SCAN single point with Bader charges (14 atoms, 400 k-points, spin-polarised): 21 s on 16 vCPUs (AMD EPYC)."]}}